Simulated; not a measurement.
{"formula": "Rb3Sc2TiTe6", "space_group": "C2/m", "property": "electric field gradients and quadrupole couplings", "method": {"name": "r²SCAN+rVV10", "program": "dft", "known_error": "In our tests on 74 crystals, none a known magnet or with a U, 83 quadrupole couplings lay typically 10% from the measured ones, but small ones can be far off, and in four salts with nearly degenerate d orbitals Fe's Mössbauer splittings were mostly 1.6 to 3 times too large."}, "notes": ["The gradients are for atoms at rest. Vzz is the tensor's principal value of largest size. A coupling is the size of eQVzz/h, for the isotope's tabulated quadrupole moment Q (Stone, IAEA, INDC(NDS)-0833, 2021). A site's number counts its element's sites in the structure's order.", "Spin–orbit coupling is left out, which can move the gradients at and beside Te. In our tests it moved some heavy elements' by next to nothing, and Bi's in Bi₂Se₃ by over half.", "The remaining notes are on the crystal's structure and ground state.", "The ground state leaves out spin–orbit coupling, which may narrow its gap.", "Without a U, the gap in r²SCAN+rVV10 of a compound with moments on an open d shell can be several times too narrow.", "r²SCAN+rVV10 can choose the wrong magnetic order, or give one to a crystal that really has none."], "caution": "The crystal's structure or ground state is in some doubt; see the notes after the results.", "values": {"sites": {"Rb1": {"Vzz_1e21_V_per_m2": -4.89, "asymmetry": 0.06, "isotope": "87Rb", "quadrupole_coupling_size_MHz": 15.8, "highest_NQR_line_MHz": 7.89}, "Rb2": {"Vzz_1e21_V_per_m2": -4.82, "asymmetry": 0.07, "isotope": "87Rb", "quadrupole_coupling_size_MHz": 15.6, "highest_NQR_line_MHz": 7.79}, "Sc": {"Vzz_1e21_V_per_m2": -0.179, "asymmetry": 0.69, "Vzz_axis": "at 41° to its shortest bond (to Te)", "isotope": "45Sc", "quadrupole_coupling_size_MHz": 0.951, "highest_NQR_line_MHz": 0.193}, "Ti": {"Vzz_1e21_V_per_m2": 7.2, "asymmetry": 0.29, "isotope": "49Ti", "quadrupole_coupling_size_MHz": 43.0, "highest_NQR_line_MHz": 9.14}, "Te1": {"Vzz_1e21_V_per_m2": 4.42, "asymmetry": 0.59}, "Te2": {"Vzz_1e21_V_per_m2": -4.99, "asymmetry": 0.76}}}, "structure": {"cell": {"a": 7.386, "b": 12.796, "c": 8.734, "beta": 106.36}, "sites": [["Rb", "2a", 0, 0, 0], ["Rb", "4g", 0, 0.3311, 0], ["Sc", "4h", 0, 0.1667, 0.5], ["Ti", "2d", 0, 0.5, 0.5], ["Te", "4i", 0.2365, 0, 0.6898], ["Te", "8j", 0.2267, 0.3367, 0.6893]], "relaxed_in": "r²SCAN+rVV10", "starting_structure": "a calculated one from the Alexandria database"}, "ground_state": {"method": "r²SCAN+rVV10", "program": "dft", "energy_above_hull_meV_per_atom": 18, "magnetic_order": "antiferromagnetic"}, "notes_on_the_results": {"notes": ["The gradients are those of the magnetic state, whose order, uneven filling of the orbitals or slight distortion can give a site a gradient or an asymmetry that the structure's symmetry forbids. Where it makes a site's atoms differ, the largest is given. Vzz runs from −4.99 to +4.37 at Te2. An NQR line leaves out the hyperfine field of that order, which would split it.", "The remaining notes are on the crystal's structure and ground state.", "In its magnetic order, a distortion strains the crystal by up to 0.2% and shifts atoms by up to 0.02 Å, which is averaged out in the structure that is given."]}, "run_times": {"this_property": ["r²SCAN+rVV10 single point with electric field gradients (24 atoms, 60 k-points, spin-polarised): 26 min on 16 vCPUs (Intel Xeon)."]}}